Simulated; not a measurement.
{"title": "Selective deposition: Ru(EtCp)₂ [bis(ethylcyclopentadienyl)ruthenium] on a layer of the inhibitor aniline on bare Ir(111)", "layer": {"each_molecule_binds_by": "aniline → aniline*", "molecules_in_the_full_cell": 2, "molecules_per_nm2": 1.3, "note": "The layer is taken as given here, whether or not it would form and last at a process's temperature."}, "notation": "A star marks what is bound to the surface, and an inhibitor's group is written as its formula in square brackets.", "series": [{"series": "Selective deposition: Ru(EtCp)₂ [bis(ethylcyclopentadienyl)ruthenium] on a layer of aniline on each surface", "what_changes": "the surface"}, {"series": "Selective deposition: each precursor on a layer of aniline on bare Ir(111)", "what_changes": "the precursor"}, {"series": "Selective deposition: Ru(EtCp)₂ [bis(ethylcyclopentadienyl)ruthenium] on a layer of each inhibitor on bare Ir(111)", "what_changes": "the inhibitor"}], "method": {"slab": "The slab was cut from the bulk crystal, with 4 atomic layers. The lowest 2 are held at the bulk's places. Its pattern was then repeated in a wider cell. Learned potentials proposed the layer's packing. For this record DFT relaxed all but the 50 held atoms of the slab's 128 (Ir₁₀₀C₁₂H₁₄N₂), in a periodic cell of 13.55 by 13.55 Å at 120° (1.59 nm²) that is 27.5 Å high. Those atoms and that height are the full layer's.", "dft": "Plane-wave PAW DFT, with a cutoff of 570 eV (around which the plane waves fade out), a 2×2 mesh of k-points shifted from Γ by 0.5 and 0.5 of a step, Gaussian smearing of 0.2 eV and a dipole correction. Each gas is one molecule in a box, at the same cutoff. Structures were converged on r²SCAN+rVV10's own forces, to 0.05 eV/Å, or at worst 0.1, unless a doubt says otherwise, by our optimiser, in which a learned potential only chooses the next point. Each energy is then a single point with a search for lower electronic states, magnetic ones included. The values in optB88-vdW and rev-vdW-DF2 are such single points on r²SCAN+rVV10's structures, and not those methods' own minima or saddles.", "search": "The structures were proposed by the potential PET-MAD (PET-MAD-S 1.6, learned from r²SCAN without spin), with D3(BJ) added. For binding, the whole precursor was dropped on the layer from up to 32 starts, and the lowest were briefly annealed with the layer. A reaction's own start counts as bound too, unless the potential's way in to it has a hump that would hinder it. A lower start behind such a hump is noted, or listed as a reaction if it binds by over 1.8 eV. Each search's energies count from the lowest, in DFT, of a few forms of the layer alone, among them any lower one that it had itself made. These reactions were searched, unless a note says otherwise: the sort that is fastest on the clean face and up to two others, at the roomiest places that the layer leaves, and the likeliest of a few sorts of attack on the inhibitor. For each, the precursor was lowered into the layer from up to 32 starts, held with its bonds half made, and annealed. The lowest structures were climbed to saddles, or scanned along those bonds. Where the top was low, the precursor was also drawn back out by stages, to look for a higher point on its way in. DFT then converged the best path's top and its products, but didn't follow the path between them. A saddle has a negative curvature in DFT along the reacting bonds, and may have soft unstable motions besides. Where none was reached, the top is a structure that springs held, without the springs' energy, which can lie above or below the true saddle. Where the way in has a top too, the values are for the one whose free energy at 500 K is estimated to be higher, and each rate takes whichever is higher by its own method and temperature. A second learned potential also annealed some of the best structures, and its structure is used where DFT found that clearly lower. A lower pose or path, or another reaction altogether, may exist.", "states": "All of these are r²SCAN+rVV10's, unless a key names another method. An atom's number is its place in the cell, and a bonded neighbour is any atom within about 1.3 times the sum of the covalent radii, which at a saddle can be a mere contact. Energies count from the surface before the step, with any arriving gas far away. The dipole is the whole cell's, and is positive where its positive end is on top. The room above a site is the mean distance to the inhibitors' nearest heavy atom from points 1.5, 3 and 4.5 Å above it, each counted up to 6 Å. Positions are those of the precursor and the atoms that hold it, with the vacuum along +z.", "rates": "Rates are by transition-state theory, from each named method's energies on r²SCAN+rVV10's structures, with a value for each temperature. The spread is the range of the methods' logarithms. rev-vdW-DF2 and optB88-vdW are close kin, so their agreement shows little. Gases are ideal, with their translation, rigid rotation, symmetry number and spin. Estimated vibrations come from a rule of ours, which turns a gas's rigid motions into soft vibrations and is fitted to calculated ones, so their prefactors are only typical ones. On 919 calculated states, most of them outside that fit, it misses the free energy's thermal part by 12% on average (about 13-fold in a rate at 280 °C), and by far more with bulky ligands, so it's shifted to match a like calculated state where there is one. For a bulky precursor that is bonded or reacting on an insulator's layer, that shift instead comes from fits of ours to how tightly its structure is held, made on about 4,000 calculated states. With each face left out in turn, they miss those states' thermal part by 5% on average (about threefold in a rate at 250 °C). They're less sure in the most crowded states, and at a top that is no saddle. On a conductor's layer the same fits are used, and are less sure, since they were made on insulators. They're corrected there by half of their mean miss on the clean face, for that precursor or else for others. Every site is taken to cover 0.2 nm², to match the calculated one, to ignore its neighbours and to trap each molecule that strikes it while it's empty. Desorption follows from that by detailed balance. “At once” marks a constant over kT/h, about 10¹³ s⁻¹, where this theory fails and no spread is given. A reaction's rate is how fast an unreacted site is converted for good, if that were its only reaction. A product can fall back until its by-product leaves, or until a further step uses it up, which is assumed to take a second. Only the time that a site spends unreacted is counted, so a rate can exceed that step's. The rate includes the wait for a molecule, so it can't exceed the collisions, and methods that all reach that limit may still differ on the barrier. Tunnelling, other conformers and a weakly bound molecule's free gliding are left out, so the spread isn't the whole error. These are single steps on an ideal face, and not rates of growth."}, "known_errors": ["A second check judged r²SCAN+rVV10's mean errors by pass marks that we fixed beforehand. Its measurements are mostly of small molecules, and its desorptions mostly of weakly bound ones, near 200 K. The 55 free-energy barriers to desorption from metals were 22% off, mostly too high, which passes, but is no better than guessing one value for all (rev-vdW-DF2 was 30% off, mostly too low, and misses). Without Au and Ag r²SCAN+rVV10's error is 32%, which would miss. The 31 on bare oxides and graphite were 18% off, which passes (rev-vdW-DF2 was 29% off, and misses). The 20 prefactors of desorption were 1.5 decades off, mostly too high, which only just passes, but is no better than guessing one value for all. The 16 free-energy barriers to a first reaction on metals were 26% off, mostly too low, which misses (rev-vdW-DF2 was 26% off, mostly too low, and misses). The 14 free-energy barriers to a layer's decomposition on metals were 51% off, mostly too high, which misses, and is no better than guessing one value for all (rev-vdW-DF2 was 50% off, and misses). The worst was four times too high, in a perfect layer that left its fragments no free site, and 3 more layers gave no value. The 10 chances that a precursor reacts at a collision were 4.2 decades off, too high in 8, which misses, and is no better than guessing one value for all (rev-vdW-DF2 was 4.0 decades off, too high in 8, and misses). About half of those references are our estimates from the dose that saturates a face, whereas the calculation is for its best site. The 12 chances that H₂ or CH₄ reacts at a collision with a metal were 1.6 decades off, too high in 12, which passes (rev-vdW-DF2 was 1.0 decades off, too high in 10, and passes). The 43 full layers' densities were 27% off, which misses. On metals the outcome was right for 42 of 43 molecules that react on heating, and 18 of 27 that leave whole, which misses. Another 5 of its slowest cases hadn't ended. No rate was checked for a precursor of Mo, Ru or Hf, on a native oxide, or for any precursor on a layer.", "The layer is one packing in a small periodic cell, on an ideal slab, and a missing molecule repeats in every cell. A real layer has a range of gaps, and boundaries and dirt, and can spread aside to make room. A co-reactant can also change it, as by hydrolysing a silane's remaining ligands. So these numbers don't say whether a real film grows. No barrier in a layer has been checked against a measurement.", "Forty cases on layers were searched again, from another seed and with twice the effort. In r²SCAN+rVV10, 76 bound states moved by 0.06 eV on average (5% of the binding), and three were lower by 0.2 to 0.9 eV. 126 reactions' tops moved by 0.15 eV (13% of their mean distance from the gas's level): 12 were lower by 0.2 to 1.3 eV, and 14 higher by 0.2 to 1.0. Both searches share their potentials and their rules for sites, and can miss the same path.", "Outside the rates, energies are electronic ones, extrapolated to no smearing, with no zero-point, thermal or entropy terms and no spin–orbit coupling. They hold for this slab and coverage, and the slab's size wasn't varied for this case.", "These are calculated steps on ideal slabs, and no forecast of whether or where a film grows, even where the methods agree. A rule that we built on such steps called 22 of 50 published cases of selective deposition rightly (44%), where always saying “no selectivity” gets 25."], "on_the_full_layer": {"the_layer_alone": {"room_above_the_roomiest_site_Å": 4.9, "work_function_eV": 3.57, "dipole_e_Å": 1.83}, "binding": {"value": {"quantity": "adsorption energy of the whole precursor, which is negative where it binds", "eV": {"r²SCAN+rVV10": -1.38, "optB88-vdW": -1.38, "rev-vdW-DF2": -1.12}, "agreement": "The slab's 3 methods with dispersion agree on the sign, and span 0.26 eV, or 19% of r²SCAN+rVV10's value."}, "shortest_distances_Å": {"its H to the face's Ir": 2.37}, "height_of_its_Ru_above_the_undisturbed_layer's_highest_heavy_atom_Å": 2.3, "bader_charge_of_the_bound_molecule_e": -0.06}, "reactions": [{"sort": "scission of its Ru–EtCp bond", "equation": "Ru(EtCp)₂ → Ru(EtCp)* + EtCp*"}], "not_searched": ["No further reaction was searched, since in the learned potential the precursor reacts freely with the face itself."], "rates": {"celsius": [150, 250, 350], "gas_pressure_Pa": 10, "log10_collisions_with_a_site_per_second": [4.2, 4.1, 4.1], "the_whole_molecule": {"vibrations": "estimated", "entropy_of_adsorption_J_per_mol_K_at_250_C_and_1_bar": -198, "desorption": {"log10_prefactor_per_second_at_250_C": 18.2, "arrhenius_activation_energy_eV_at_250_C": {"r²SCAN+rVV10": 1.26, "rev-vdW-DF2": 1.01, "optB88-vdW": 1.27}, "log10_rate_constant_per_second": {"r²SCAN+rVV10": [3.2, 6.1, 8.0], "rev-vdW-DF2": [6.2, 8.5, 10.1], "optB88-vdW": [3.1, 6.0, 7.9], "spread": [3.1, 2.5, 2.2]}}, "log10_share_of_sites_taken_if_it_did_not_react": {"r²SCAN+rVV10": [0.0, -1.9, -3.9], "rev-vdW-DF2": [-2.0, -4.4, -6.0], "optB88-vdW": [0.0, -1.9, -3.8], "spread": [2.0, 2.5, 2.2]}}, "reactions": [{"equation": "Ru(EtCp)₂ → Ru(EtCp)* + EtCp*"}]}}, "run_times": ["annealing of the layer with the learned potential PET-MAD and D3(BJ), 2 runs (114 to 128 atoms): 266 to 300 s each on 16 vCPUs (Intel Xeon).", "search for the precursor's poses on the layer with the learned potential PET-MAD and D3(BJ), 2 runs (147 to 161 atoms): 856 to 1,196 s each on 16 vCPUs (AMD EPYC).", "search for the precursor's reaction in the layer with the learned potential PET-MAD and D3(BJ), 2 runs (147 to 161 atoms): 3,207 to 3,946 s each on 16 vCPUs (AMD EPYC).", "r²SCAN+rVV10 relaxation of a molecule in the DFT code, with the learned potential PET-MAD choosing the steps (33 atoms): 97 s on 16 vCPUs (AMD EPYC).", "r²SCAN+rVV10 single point of a molecule in the DFT code, with a search for lower electronic states (33 atoms): 42 s on 16 vCPUs (AMD EPYC).", "r²SCAN+rVV10 relaxation, with the learned potential PET-MAD choosing the steps, 12 runs (114 to 161 atoms): 192 to 1,013 s each on 16 vCPUs (AMD EPYC, Intel Xeon).", "anneals by molecular dynamics, and relaxations with a learned potential, and not DFT, 5 runs (147 to 161 atoms): 47 to 162 s each on one shared H100.", "r²SCAN+rVV10 single point, with a search for lower electronic states, 10 runs (114 to 161 atoms): 1,697 to 3,548 s each on 16 vCPUs (AMD EPYC, Intel Xeon).", "r²SCAN+rVV10 search for a saddle in the DFT code, with the learned potential PET-MAD choosing the steps, 3 runs (147 to 161 atoms): 2,157 to 4,857 s each on 16 vCPUs (AMD EPYC, Intel Xeon).", "r²SCAN+rVV10 held relaxation, with the learned potential PET-MAD choosing the steps (161 atoms): 1,728 s on 16 vCPUs (Intel Xeon).", "rev-vdW-DF2 single point, with a search for lower electronic states, 7 runs (128 to 161 atoms): 953 to 1,479 s each on 16 vCPUs (AMD EPYC, Intel Xeon).", "optB88-vdW single point, with a search for lower electronic states, 8 runs (114 to 161 atoms): 920 to 2,747 s each on 16 vCPUs (AMD EPYC, Intel Xeon).", "rev-vdW-DF2 single point of a molecule in the DFT code, with a search for lower electronic states (33 atoms): 40 s on 16 vCPUs (AMD EPYC).", "optB88-vdW single point of a molecule in the DFT code, with a search for lower electronic states (33 atoms): 45 s on 16 vCPUs (AMD EPYC).", "a run of the DFT code that needed more memory, 5 runs (114 to 147 atoms): 883 to 3,231 s each on 16 vCPUs (AMD EPYC, Intel Xeon).", "rev-vdW-DF2 single point, with a search for lower electronic states, 3 runs (114 to 147 atoms): 409 to 448 s each on 32 vCPUs (AMD EPYC).", "optB88-vdW single point, with a search for lower electronic states, 2 runs (147 atoms): 511 to 514 s each on 32 vCPUs (AMD EPYC, Intel Xeon)."]}